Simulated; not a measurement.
{"formula": "La2In8Ga", "space_group": "P4/mmm", "property": "orbital make-up of the electronic states", "method": {"name": "r²SCAN, with Löwdin's projections of the states", "program": "our DFT code", "known_error": "In our tests on 61 crystals, our DFT code and VASP agreed within 0.05 eV on a centre and 1 point on a share nine times in ten, but another choice of orbitals often changes a share by 10 to 60% of itself, and typically moves a centre by 0.1 eV, or by 0.3 for an early metal's d and 0.7 for a metal's p."}, "notes": ["Our DFT code projects the states on free atoms' orbitals, made orthogonal by Löwdin's method, and our own script averages over energy, so counts and shares are approximate.", "A shell's centre is the mean energy of the middle 80% of its filled states, over all its element's atoms, and its marks are the means around their 10% and 90% points. Its count includes its share of the bonds, so a formally empty shell has one too.", "Energies are from the Fermi level, and states are counted down to −12 eV, or −17 for La 5d, In 5s, In 5p, Ga 4s and Ga 4p. A shell may have gaps between its marks, so its centre is a mean and needn't be a level. Weight in a distant band can pull a mark far out, and the centre too.", "Densities of states are of both spins, and are converged to about 5%, except beside narrow peaks and in dips. Those at the Fermi level are averaged over about 0.1 eV, so beside a steep edge they take in its tail.", "The rest of the states lies in shells that aren't named, such as most elements' outer s, or in no orbital, as between the atoms. Most metals' empty p shells aren't projected on, so their neighbours' counts and shares take in part of that weight.", "The d shell of La is wide enough to take in part of the neighbours' states, so its weight in the filled states and at the Fermi level can be too high.", "The f shell of La is empty in the free atom, so its count is mixed in from other states, and its weight in the filled states and at the Fermi level depends much on the projection.", "These states are calculated without spin–orbit coupling, which would split In 5p."], "values": {"filled_shells": {"La 5d": {"electrons_per_atom": 2.4, "centre_eV": -2.31, "lower_mark_eV": -5.8, "upper_mark_eV": -0.5}, "La 4f": {"electrons_per_atom": 0.2, "centre_eV": -1.15, "lower_mark_eV": -3.7, "upper_mark_eV": -0.1}, "In 5s": {"electrons_per_atom": 1.2, "centre_eV": -5.11, "lower_mark_eV": -8.0, "upper_mark_eV": -1.7}, "In 5p": {"electrons_per_atom": 1.7, "centre_eV": -2.89, "lower_mark_eV": -7.2, "upper_mark_eV": -0.6}, "Ga 4s": {"electrons_per_atom": 1.1, "centre_eV": -6.55, "lower_mark_eV": -9.6, "upper_mark_eV": -1.6}, "Ga 4p": {"electrons_per_atom": 2.1, "centre_eV": -4.14, "lower_mark_eV": -7.5, "upper_mark_eV": -1.3}}, "states_at_the_fermi_level_per_eV_per_atom": 0.4, "mean_states_per_eV_per_atom_in_ranges_from_the_fermi_level": {"−1.5 to 0 eV": 0.47, "−0.3 to 0 eV": 0.4, "0 to 0.3 eV": 0.45, "0 to 1.5 eV": 0.6}, "shares_at_the_fermi_level_percent": {"In 5p": 49, "La 5d": 22, "In 5s": 15, "La 4f": 6, "Ga 4p": 3, "Ga 4s": 2, "the rest": 3}, "states_at_the_fermi_level_per_eV_per_atom_of_its_element": {"La 5d": 0.48, "La 4f": 0.13, "In 5s": 0.082, "In 5p": 0.27, "Ga 4s": 0.097, "Ga 4p": 0.14}}, "structure": {"cell": {"a": 4.861, "c": 12.408}, "sites": [["La", "2g", 0, 0, 0.31], ["In", "2e", 0, 0.5, 0.5], ["In", "2h", 0.5, 0.5, 0.3148], ["In", "4i", 0, 0.5, 0.1263], ["Ga", "1a", 0, 0, 0]], "relaxed_in": "r²SCAN", "starting_structure": "a calculated one from the Alexandria database"}, "ground_state": {"method": "r²SCAN", "program": "our DFT code", "energy_above_hull_meV_per_atom": 45, "magnetic_order": "none"}, "notes_on_the_results": {"notes": ["Within 1.5 eV of the Fermi level the density of states, per eV and atom and averaged over about 0.1 eV, is highest (0.92) at the upper end of that range. Within 1.5 eV of the Fermi level it is lowest (0.36) at −0.10 eV."]}, "run_times": {"this_property": ["Our DFT code, r²SCAN single point with density of states (11 atoms, 147 k-points, 1,176-point k-mesh for the density of states): 26 s on 16 vCPUs (AMD EPYC)."]}}